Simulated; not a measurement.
{"formula": "C16H10BrF3N2O", "space_group": "P-1", "property": "spin–orbit splittings at the band edges", "method": {"name": "r²SCAN with spin–orbit coupling", "program": "dft", "known_error": "In our tests on 11 semiconductors with no atom heavier than tellurium, r²SCAN's split-off energies were typically 5% under the measured ones (in Carrier and Wei, arXiv:cond-mat/0403409), while its gaps are usually too narrow, and its spin splittings have had only one test against measurement (Sakano et al., arXiv:1205.3005)."}, "notes": ["The bands, and so the gap, were made self-consistent with spin–orbit coupling, with no atom moved.", "The crystal has an inversion, which with time reversal keeps every level twofold, so no band's spins are split.", "Coordinates of k are in the reciprocal axes of the conventional cell.", "The remaining notes are on the crystal's structure and ground state.", "In a crystal of molecules, the gap in r²SCAN+rVV10 was typically 35 to 45% narrower than by G₀W₀ in our tests."], "caution": "The crystal's structure or ground state is in some doubt; see the notes after the results.", "structure": {"cell": {"a": 6.926, "b": 7.079, "c": 15.463, "alpha": 101.13, "beta": 79.59, "gamma": 96.96}, "sites": [["C", "2i", 0.0649, 0.0807, 0.3298], ["C", "2i", 0.0964, 0.2914, 0.3126], ["C", "2i", 0.1075, 0.9625, 0.1618], ["C", "2i", -0.005, 0.0729, 0.7473], ["C", "2i", 0.1356, 0.3206, 0.2166], ["C", "2i", 0.1418, 0.8062, 0.0928], ["C", "2i", 0.1578, 0.1513, 0.1446], ["C", "2i", 0.1685, 0.2688, 0.4998], ["C", "2i", 0.2238, 0.8404, 0.008], ["C", "2i", 0.2563, 0.0453, 0.3576], ["C", "2i", 0.2378, 0.1808, 0.0578], ["C", "2i", 0.2772, 0.3875, 0.3565], ["C", "2i", 0.2719, 0.0262, -0.011], ["C", "2i", 0.2167, 0.0846, 0.7438], ["C", "2i", 0.308, 0.2432, 0.4158], ["C", "2i", 0.5059, 0.2651, 0.4385], ["H", "2i", -0.0341, 0.2155, 0.7378], ["H", "2i", 0.1059, 0.6602, 0.1057], ["H", "2i", 0.0319, 0.6309, 0.655], ["H", "2i", 0.0514, 0.9249, 0.6125], ["H", "2i", 0.2412, 0.9244, 0.3931], ["H", "2i", 0.2547, 0.5313, 0.3945], ["H", "2i", 0.2751, 0.3276, 0.0459], ["H", "2i", 0.3741, 1.0244, 0.3002], ["H", "2i", 0.3364, 0.0485, 0.9223], ["H", "2i", 0.41, 0.3961, 0.3065], ["O", "2i", 0.1589, 0.4854, 0.2009], ["N", "2i", 0.0565, 0.2878, 0.565], ["N", "2i", 0.3383, 0.7188, 0.543], ["Br", "2i", 0.2711, 0.6251, 0.9156], ["F", "2i", 0.2763, 0.9151, 0.7534], ["F", "2i", 0.2797, 0.2204, 0.8091], ["F", "2i", 0.3177, 0.1283, 0.6664]], "relaxed_in": "r²SCAN+rVV10", "starting_structure": "a measured one from the Crystallography Open Database"}, "values": {"r²SCAN_gap_without_the_coupling_eV": 3.29, "r²SCAN_gap_with_the_coupling_eV": 3.29, "valence_top_at": "near k = (0.48, −0.52, 0.38)", "conduction_bottom_at": "near k = (0.29, 0.04, 0)", "valence_spin_splitting_meV": 0, "valence_spin_splitting_coefficient_α_eV_Å": 0, "conduction_spin_splitting_meV": 0, "conduction_spin_splitting_coefficient_α_eV_Å": 0}, "ground_state": {"method": "r²SCAN+rVV10", "program": "dft", "energy_above_hull_meV_per_atom": 346, "magnetic_order": "none"}, "notes_on_the_results": {"notes": ["Without the coupling, neither edge is a threefold level that lies clear of the other bands, so no split-off energy is given.", "The remaining notes are on the crystal's structure and ground state.", "The crystal's relaxation moved far from the starting structure.", "Its volume ends 8% smaller and its cell's c ends 7% shorter than in the measured structure from which it began. The calculation leaves out thermal and zero-point expansion."]}, "run_times": {"this_property": ["r²SCAN single point, 2 runs (66 atoms): 11 s (16 k-points) and 52 s (60 k-points) on 16 vCPUs (Intel Xeon).", "r²SCAN single point with band energies, 2 runs (66 atoms, 16 k-points): 38 s (bands at 70 k-points) and 42 s (bands at 61 k-points) on 16 vCPUs.", "r²SCAN+SOC single point with band energies (66 atoms, 16 k-points, with a search for the band edges over many further k-points): 31 s on 16 vCPUs (Intel Xeon).", "Together these used 46 vCPU-minutes."]}}